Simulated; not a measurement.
{"fragment": "O", "formula": "O", "face": "Ru(10-15)", "about": "Part of a network of reactions for the thermal atomic layer deposition of Ru on itself. The slab was cut from the crystal at rev-vdW-DF2's lattice (a = 2.711, c = 4.276 Å), and is 7.2 Å thick, with its lowest 50% of atoms held. It has narrow (0001) terraces, between steps of both close-packed sorts. In rev-vdW-DF2's tests of this slab with Cl, CO and an adatom, a finer k-mesh than the energies' moved an energy of adsorption by up to 0.01 eV (0.6%), a wider cell (where the site was the same) by 0.01 eV (0.6%), and more held layers by 0.13 eV (7.0%), where the percentages are of those energies' mean size.", "method": "Plane-wave PAW DFT. rev-vdW-DF2 made the structures and vibrations, from starts that learned potentials proposed, and r²SCAN+rVV10, optB88-vdW and RPBE are single points on those structures. optB88-vdW is close kin to rev-vdW-DF2, so their agreement shows little, and RPBE has no dispersion, so it binds large fragments too weakly. A star marks what is adsorbed. Each fragment is alone in its cell on a clean face, where a film that grows is crowded and rough. Energies are electronic, with no zero-point energy unless they say so. The slab is Ru80, with its lowest 40 atoms held, in a cell of 1.35 nm² by 22.5 Å, with a dipole correction. Its k-mesh is 2×2 shifted for structures and 3×3 for energies, which are extrapolated from a Gaussian smearing of 0.2 eV. Each energy had a search for lower electronic states. rev-vdW-DF2's also tested for a magnet, and the other methods have spin only where it found one. Free molecules and solids were relaxed in rev-vdW-DF2 too, in cells and meshes of their own, and each method has one cutoff for them and the slab. Atoms count as bonded within 1.22 times the sum of their covalent radii plus 0.1 Å, and hollows of different stacking aren't told apart. Wavenumbers are with the slab held still, so by the reduced mass the stretch of a bond to one of its atoms is too low, by up to about half where that atom is much the lighter.", "search": "The learned potential PET-MAD relaxed 32 starts, which were made by docking it at random sites. Another learned potential relaxed 48 more starts. DFT relaxed 3 of the proposed structures.", "known_errors": ["Against 9 binding energies of H, O and small molecules on Ru, Rh and Ir, derived from measurements, the mean absolute error was 0.33 eV (29% of the mean size) in rev-vdW-DF2, 0.49 (43%) in r²SCAN+rVV10, 0.33 (29%) in optB88-vdW and 0.29 (25%) in RPBE. In rev-vdW-DF2, all of them were too strong. RPBE's error is mostly that of NH₃ and two alkanes, which it binds too weakly or not at all. In rev-vdW-DF2, 7 differences between them of over 0.2 eV (0.61 on average) were 25% off, and 100% had the right sign. So rev-vdW-DF2 missed our pass mark (0.2 eV and 25%, with differences under 50% off and 85% right in sign). Trends between faces are barely tested. No measured case had a halogen, a precursor or a large ligand, or was on Mo or a compound.", "A random 75 early fragments were searched again, about three times as hard and from another seed. In rev-vdW-DF2 that found a state over 0.1 eV lower (3% of a mean formation energy) in 6 of them, by at most 0.8 eV. The larger ones among them had had about 50 to 65 starts on PET-MAD, where later ones have 112."], "formation_energy_eV": {"reaction": "H2O(g) → O* + H2(g)", "rev-vdW-DF2": -0.78, "r²SCAN+rVV10": -0.83, "optB88-vdW": -0.83, "RPBE": -0.46, "range": "0.37 eV, 51% of their mean size (0.05 eV without RPBE)", "signs": "agree"}, "in_rev-vdW-DF2": {"bonded": "O to 2 Ru", "bonds_to_the_slab_Å": {"O1–Ru(s)": [1.89, 1.89]}, "bader_charge_e": -0.82, "work_function_eV": {"clean": 4.87, "with_it": 5.07}, "d_band_centre_of_the_bonded_atoms_when_clean_eV": -1.36, "largest_move_of_a_slab_atom_Å": 0.1, "wavenumbers_cm-1": "173 419 553", "poses_and_their_eV_above_it_on_the_structures_mesh": [["O to 2 Ru", 0.0], ["O to 3 Ru", 0.22], ["O to 2 Ru", 0.28]], "structure_Å": "O1 0.00 0.00 1.28; Ru(s) 0.04 1.44 0.07; Ru(s) 0.35 -1.40 0.07"}, "run_times": ["a search for a fragment's poses with the learned potential PET-MAD (81 atoms): 63 s on 16 vCPUs (AMD EPYC).", "relaxations with a learned potential, and not DFT (81 atoms): 3 s on one shared H100.", "rev-vdW-DF2 relaxation of a slab, 4 runs (80 to 81 atoms): 45 to 82 s each on 16 vCPUs (AMD EPYC).", "rev-vdW-DF2 single point on a slab, with a search for lower electronic states, 3 runs (80 to 81 atoms): 29 to 407 s each on 16 vCPUs (AMD EPYC).", "r²SCAN+rVV10 single point on a slab, with a search for lower electronic states, 2 runs (80 to 81 atoms): 137 to 156 s each on 16 vCPUs (AMD EPYC).", "optB88-vdW single point on a slab, with a search for lower electronic states, 2 runs (80 to 81 atoms): 44 to 54 s each on 16 vCPUs (AMD EPYC).", "RPBE single point on a slab, with a search for lower electronic states, 2 runs (80 to 81 atoms): 35 to 37 s each on 16 vCPUs (AMD EPYC).", "rev-vdW-DF2 force constants of an adsorbate by finite differences in the DFT code (81 atoms): 90 s on 16 vCPUs (AMD EPYC)."]}